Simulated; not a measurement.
{"formula": "Ti5Mn4Au", "space_group": "P4/mmm", "property": "magnetic ground state among collinear orders", "method": {"name": "r²SCAN", "program": "dft", "known_error": "On metals of V to Ni other than oxides and halides in our tests, it told rightly whether a magnet has a net moment or is an antiferromagnet in 82 of 96, made strong magnets' net moments 14% too large on average, and gave moments to 13 of 22 that have no magnetic order. Its competing phases and elements may have used any of our builds. Put on one zero, their energies agreed within 0.13 meV per atom in nine of ten, but about one magnetic run in fifty ended in another state."}, "notes": ["The moments are spins alone, and a site's is that within a sphere whose radius is about 0.4 of its atom's shortest bond.", "A label such as Ti1 counts that element's sites, in the structure's order.", "The values with spin–orbit coupling rest on a further run, with no atom moved and the spins started along c. All the others leave it out.", "Moments that are too large can reverse the polarisation's sign, as they do in iron.", "In our tests r²SCAN made most magnetic metals' net moments too large, a few by over half. A weak moment can be several times too large, and even a large one may not be real."], "caution": "Some of these results are doubtful; see the notes after them.", "structure": {"cell": {"a": 3.022, "c": 15.593}, "sites": [["Ti", "1a", 0, 0, 0], ["Ti", "2g", 0, 0, 0.1983], ["Ti", "2g", 0, 0, 0.3803], ["Mn", "2h", 0.5, 0.5, 0.0966], ["Mn", "2h", 0.5, 0.5, 0.2939], ["Au", "1d", 0.5, 0.5, 0.5]], "relaxed_in": "r²SCAN", "starting_structure": "a calculated one from the Alexandria database"}, "values": {"magnetic_order": "ferrimagnetic", "kind_of_order_is_decided_in_this_method": false, "net_moment_μB_per_formula_unit": 2.17, "magnetisation_T": 0.18, "site_moments_μB": {"Ti1": -0.92, "Ti2": -0.62, "Ti3": -0.23, "Mn1": 2.34, "Mn2": 0.57}, "spin_polarisation_at_fermi_level_percent": -34, "with_spin_orbit": {"sizes_of_spin_moments_μB": {"Ti": {"from": 0.24, "to": 0.92}, "Mn": {"from": 0.59, "to": 2.37}}, "net_spin_moment_μB_per_formula_unit": 2.17}, "without_it_on_the_same_k_points": {"sizes_of_spin_moments_μB": {"Ti": {"from": 0.24, "to": 0.92}, "Mn": {"from": 0.6, "to": 2.38}}, "net_spin_moment_μB_per_formula_unit": 2.17}, "list_of_orders": [{"order": "the ground state's order (spins opposed in all of the Mn1–Ti1 pairs at 2.61 Å, none of the Mn1–Mn1 pairs at 3.02 Å and none at 12.58 Å)", "energy_meV_per_magnetic_atom": 0}, {"order": "spins opposed in all of the Mn1–Ti1 pairs at 2.61 Å, none of the Mn1–Mn1 pairs at 3.02 Å and all at 12.58 Å", "energy_meV_per_magnetic_atom": 1.6}, {"order": "spins opposed in 1/5 of the Mn1–Mn1 pairs at 3.02 Å and all at 12.58 Å (no moment on Ti)", "energy_meV_per_magnetic_atom": 53}]}, "ground_state": {"method": "r²SCAN", "program": "dft", "energy_above_hull_meV_per_atom": 40}, "notes_on_the_results": {"notes": ["By their coarse meshes of k-points, the list's energies can be several meV off.", "The polarisation is averaged over about 0.1 eV, and is negative since it favours the minority spin.", "The magnetic order is undecided, since the lowest states are too close to rank with confidence. One of them has opposed spins and no net moment, and the values are for another.", "This is the lowest state found from 38 collinear starts. The list's distances and energies, per Mn, are from rougher runs with fewer k-points, on the structure relaxed from parallel spins. With the two compared states relaxed and with the full k-points, this state lies 6.4 meV per Mn below the state whose large Mn spins are parallel. The list leaves out further states, from +96 up."]}}